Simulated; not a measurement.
{"formula": "AuSn5P4", "space_group": "I4/mmm", "property": "orbital make-up of the electronic states", "method": {"name": "r²SCAN, with Löwdin's projections of the states", "program": "our DFT code", "known_error": "In our tests on 61 crystals, our DFT code and VASP agreed within 0.05 eV on a centre and 1 point on a share nine times in ten, but another choice of orbitals often changes a share by 10 to 60% of itself, and typically moves a centre by 0.1 eV, or by 0.3 for an early metal's d and 0.7 for a metal's p."}, "notes": ["Our DFT code projects the states on free atoms' orbitals, made orthogonal by Löwdin's method, and our own script averages over energy, so counts and shares are approximate.", "A shell's centre is the mean energy of the middle 80% of its filled states, over all its element's atoms, and its marks are the means around their 10% and 90% points. Its count includes its share of the bonds, so a formally empty shell has one too.", "Energies are from the Fermi level, and states are counted down to −12 eV, or −17 for Sn 5s, Sn 5p and P 3p. A shell may have gaps between its marks, so its centre is a mean and needn't be a level. Weight in a distant band can pull a mark far out, and the centre too.", "Densities of states are of both spins, and are converged to about 5%, except beside narrow peaks and in dips. Those at the Fermi level are averaged over about 0.1 eV, so beside a steep edge they take in its tail.", "The rest of the states lies in shells that aren't named, such as most elements' outer s, or in no orbital, as between the atoms. Most metals' empty p shells aren't projected on, so their neighbours' counts and shares take in part of that weight.", "These states are calculated without spin–orbit coupling, which would split Au 5d and Sn 5p."], "structure": {"cell": {"a": 3.944, "c": 27.982}, "sites": [["Au", "2a", 0, 0, 0], ["Sn", "2b", 0, 0, 0.5], ["Sn", "4e", 0, 0, 0.1024], ["Sn", "4e", 0, 0, 0.3001], ["P", "4e", 0, 0, 0.2001], ["P", "4e", 0, 0, 0.398]], "relaxed_in": "r²SCAN", "starting_structure": "a calculated one from the Alexandria database"}, "values": {"filled_shells": {"Au 5d": {"electrons_per_atom": 9.6, "centre_eV": -5.06, "lower_mark_eV": -6.2, "upper_mark_eV": -3.8}, "Sn 5s": {"electrons_per_atom": 1.6, "centre_eV": -6.88, "lower_mark_eV": -11.2, "upper_mark_eV": -1.5}, "Sn 5p": {"electrons_per_atom": 2.2, "centre_eV": null, "lower_mark_eV": null, "upper_mark_eV": -0.9}, "P 3p": {"electrons_per_atom": 3.7, "centre_eV": -3.44, "lower_mark_eV": -7.5, "upper_mark_eV": -1.0}}, "states_at_the_fermi_level_per_eV_per_atom": 0.39, "mean_states_per_eV_per_atom_in_ranges_from_the_fermi_level": {"−1.5 to 0 eV": 0.37, "−0.3 to 0 eV": 0.37, "0 to 0.3 eV": 0.44, "0 to 1.5 eV": 0.34}, "shares_at_the_fermi_level_percent": {"Sn 5p": 37, "P 3p": 34, "Sn 5s": 17, "Au 5d": 2, "the rest": 11}, "states_at_the_fermi_level_per_eV_per_atom_of_its_element": {"Au 5d": 0.068, "Sn 5s": 0.14, "Sn 5p": 0.29, "P 3p": 0.33}}, "ground_state": {"method": "r²SCAN", "program": "our DFT code", "energy_above_hull_meV_per_atom": 62, "magnetic_order": "none"}, "notes_on_the_results": {"notes": ["Part of Sn 5p lies far down, among the s bands, which pull its lower mark down to −11.2 eV, and can pull its centre too, which comes out at −4.45 eV, so neither is given as a value.", "Within 1.5 eV of the Fermi level the density of states, per eV and atom and averaged over about 0.1 eV, is highest (0.50) at the lower end of that range. Within 1.5 eV of the Fermi level it is lowest (0.27) at +1.35 eV."]}, "run_times": {"this_property": ["Our DFT code, r²SCAN single point with density of states (10 atoms, 9×9×9 k-mesh, 17×17×17 k-mesh for the density of states): 32 s on 16 vCPUs (AMD EPYC)."]}}